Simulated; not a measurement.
{"series": "Oxygen vacancies in amorphous In–W–Zn oxide (In:W:Zn = 3:1:2)", "what_changes": "the site, named by the metals about the O that was taken out", "about": "These values are gathered from the members' own records, and the series may have further members that aren't given here. A pair of members is compared in the methods that have both. The methods disagree on it if two put it in opposite orders, each by more than any stated margin, and it's otherwise too close to tell if one is within that margin. Signs are counted likewise. A percentage is null where the mean size is within the margin. Agreement between methods doesn't show that they're right.", "quantities": [{"quantity": "the level (+2/0) from the conduction edge, in eV", "methods_and_checks": ["Plane-wave PAW DFT, in periodic amorphous cells of 52 to 72 metal atoms that a learned potential quenched and r²SCAN relaxed. r²SCAN found the structures, and the hybrids are single points there. DD-PBE0 has 1/ε∞ of exact exchange, and HISS is a double range-separated hybrid. \"HSE06, relaxed\" is no single point, but has each structure converged again in HSE06. At each charge DFT relaxed starting structures about the site, and for a full shell that stayed there a learned potential proposed more. The lowest form at the site was taken, which needn't be the lowest in the cell. Where hops were searched, it then settled, step by step, into any lower minimum that it reaches with its electrons kept, either over less than 0.2 eV or, if that minimum is no hop away, by a way no higher than its lowest hop. Values are for the settled form unless they say otherwise. No search was made for single electrons on one or two W ions, which r²SCAN may not hold. A vacancy lies at that O site of the perfect film which is left over when all O are matched to those by the least movement, so it can move while trapped electrons stay on some of the same metals. An ionised one often settles at another site, and its main level then includes that move. Annealing, which wasn't done, would let an ionised one find lower sites and the glass close up further about it, and so raise its levels. Where no other start held two electrons, some moved metals or an O by 1 to 3 Å to make room for them, and how fast such a form arises is unknown. A formation energy has the Fermi level at the conduction edge, counts O from ½O₂ and H from ½H₂ at rest, and has Kumagai and Oba's correction for a charge's images. A level (q/q′) is the Fermi level at which those charges tie. Levels are counted from the same method's conduction edge in the perfect cell, with its atoms at rest, so a negative one is in the gap and a positive one in the band. A site that has no such form, as one that traps nothing, has no value. A random sample of defects was repeated, across some tens of amorphous oxides of In or Sn with various other cations. From each method's conduction edge, 136 levels lay on average 0.53 eV higher in r²SCAN than in the RPA with G₀W₀'s edge, and 0.38 higher in HSE06 (20 and 14% of G₀W₀'s gap). DD-PBE0's and HISS's differed from the RPA's by 2 and 4% of it (root mean squares), though their gaps are 19 and 23% wider. None of those was a one-electron level, or that of a hydroxyl's own search. Shallow forms may ionise in a larger cell. Nothing that this method gives for defects in this film has been checked against measurements. Against six measured amorphous oxides with Sn or Mg, HSE06's gaps were on average 31% too narrow, and HISS's and DD-PBE0's 12 and 15% off (root mean squares). What follows is of the same method in oxides of In, Ga and Zn alone. We found no measured thermodynamic level or formation energy of this defect in an amorphous film, so those and their trends with composition are unchecked. In crystalline ZnO, each method makes the vacancy deep, with no stable +1 charge, as is observed. Its filled level's depth there was 32% (1.0 eV) less than its absorption peak's energy in HSE06, which misses our bar of 0.8 eV, and 9 to 11% less in DD-PBE0 and HISS. With no bar set, 53 neutral vacancies' filled levels in amorphous InGaZnO₄ were compared with the mean optical depths of states in two sorts of transistor, which were put down to vacancies only by comparison with DFT. On average HSE06's were 17 and 31% too shallow, DD-PBE0's 36 and 13% too deep, and HISS's within 15%. HSE06's gap of amorphous InGaZnO₄ is 21% under measured ones, and DD-PBE0's and HISS's are 8 to 9% over."], "members": [{"member": "cell 1, site 108 (In2Zn2)", "r²SCAN": 0.13, "HSE06": -0.08, "DD-PBE0": -0.42, "HISS": -0.36, "HSE06, relaxed": -0.1}, {"member": "cell 1, site 132 (In3Zn)", "r²SCAN": -0.12, "HSE06": -0.37, "DD-PBE0": -0.71, "HISS": -0.67, "HSE06, relaxed": -0.4}, {"member": "cell 1, site 63 (WZn2)", "r²SCAN": 0.26, "HSE06": 0.05, "DD-PBE0": -0.3, "HISS": -0.28, "HSE06, relaxed": 0.03}, {"member": "cell 1, site 86 (In3)", "r²SCAN": -0.86, "HSE06": -1.11, "DD-PBE0": -1.46, "HISS": -1.47, "HSE06, relaxed": -1.12}, {"member": "cell 2, site 113 (In4)", "note": "Its defect led to a lower form of the cell.", "r²SCAN": 0.27, "HSE06": 0.15, "DD-PBE0": -0.19, "HISS": -0.05, "HSE06, relaxed": 0.14}, {"member": "cell 2, site 117 (In2Zn2)", "r²SCAN": -0.79, "DD-PBE0": -1.36, "HISS": -1.42, "HSE06, relaxed": -1.05}, {"member": "cell 2, site 154 (In3)", "note": "Its defect led to a lower form of the cell.", "r²SCAN": -0.09, "HSE06": -0.25, "DD-PBE0": -0.59, "HISS": -0.51, "HSE06, relaxed": -0.27}, {"member": "cell 2, site 79 (In3Zn)", "r²SCAN": -0.09, "HSE06": -0.29, "DD-PBE0": -0.63, "HISS": -0.58}, {"member": "cell 3, site 118 (In3Zn)", "r²SCAN": -0.03, "HSE06": -0.24, "DD-PBE0": -0.57, "HISS": -0.47, "HSE06, relaxed": -0.25}, {"member": "cell 3, site 122 (WZn)", "r²SCAN": 0.53, "HSE06": 0.32, "DD-PBE0": -0.02, "HISS": -0.11, "HSE06, relaxed": 0.33}, {"member": "cell 3, site 70 (In2W)", "r²SCAN": 0.05, "HSE06": -0.13, "DD-PBE0": -0.47, "HISS": -0.36, "HSE06, relaxed": -0.14}, {"member": "cell 3, site 93 (In2Zn)", "r²SCAN": -0.21, "HSE06": -0.5, "DD-PBE0": -0.85, "HISS": -0.91, "HSE06, relaxed": -0.55}, {"member": "cell 4, site 107 (In2Zn2)", "r²SCAN": -0.16, "HSE06": -0.29, "DD-PBE0": -0.63, "HISS": -0.52}, {"member": "cell 4, site 132 (In3Zn)", "note": "Its defect led to a lower form of the cell.", "r²SCAN": 0.03, "HSE06": -0.22, "HISS": -0.54, "HSE06, relaxed": -0.24}, {"member": "cell 4, site 153 (W2)", "note": "Its defect led to a lower form of the cell.", "r²SCAN": 0.34, "HSE06": 0.21, "DD-PBE0": -0.12, "HISS": 0.02}, {"member": "cell 4, site 76 (In2Zn2)", "r²SCAN": 0.1, "HSE06": -0.14, "DD-PBE0": -0.48, "HISS": -0.46, "HSE06, relaxed": -0.15}, {"member": "cell 5, site 111 (In2W)", "r²SCAN": -0.16, "HSE06": -0.42, "DD-PBE0": -0.76, "HISS": -0.7, "HSE06, relaxed": -0.44}, {"member": "cell 5, site 116 (In2Zn2)", "note": "Its defect led to a lower form of the cell.", "r²SCAN": 0.05, "HSE06": -0.09, "DD-PBE0": -0.42, "HISS": -0.25, "HSE06, relaxed": -0.11}, {"member": "cell 5, site 118 (InZn3)", "r²SCAN": 0.2, "HSE06": -0.05, "DD-PBE0": -0.38, "HISS": -0.38, "HSE06, relaxed": -0.08}, {"member": "cell 5, site 78 (In2W)", "note": "Its defect led to a lower form of the cell.", "r²SCAN": 0.55, "HSE06": 0.31, "DD-PBE0": -0.03, "HISS": -0.12, "HSE06, relaxed": 0.28}, {"member": "cell 6, site 124 (In2W)", "r²SCAN": -0.22, "HSE06": -0.52, "DD-PBE0": -0.85, "HISS": -0.84, "HSE06, relaxed": -0.55}, {"member": "cell 6, site 151 (In2WZn)", "r²SCAN": -0.03, "HSE06": -0.32, "DD-PBE0": -0.67, "HISS": -0.72}, {"member": "cell 6, site 67 (In2Zn)", "r²SCAN": -0.22, "HSE06": -0.46, "DD-PBE0": -0.81, "HISS": -0.8, "HSE06, relaxed": -0.5}, {"member": "cell 6, site 97 (WZn)", "note": "Its defect led to a lower form of the cell. Its trapped form is shallow in r²SCAN.", "r²SCAN": 0.3, "HSE06": 0.09, "DD-PBE0": -0.24, "HISS": -0.18, "HSE06, relaxed": 0.03}]}, {"quantity": "the level (+2/0) from the conduction edge once each charge has made the most downhill of its lowest few hops, if any, in eV", "methods_and_checks": ["Plane-wave PAW DFT, in periodic amorphous cells of 52 to 72 metal atoms that a learned potential quenched and r²SCAN relaxed. r²SCAN found the structures, and the hybrids are single points there. DD-PBE0 has 1/ε∞ of exact exchange, and HISS is a double range-separated hybrid. \"HSE06, relaxed\" is no single point, but has each structure converged again in HSE06. At each charge DFT relaxed starting structures about the site, and for a full shell that stayed there a learned potential proposed more. The lowest form at the site was taken, which needn't be the lowest in the cell. Where hops were searched, it then settled, step by step, into any lower minimum that it reaches with its electrons kept, either over less than 0.2 eV or, if that minimum is no hop away, by a way no higher than its lowest hop. Values are for the settled form unless they say otherwise. No search was made for single electrons on one or two W ions, which r²SCAN may not hold. A vacancy lies at that O site of the perfect film which is left over when all O are matched to those by the least movement, so it can move while trapped electrons stay on some of the same metals. An ionised one often settles at another site, and its main level then includes that move. Annealing, which wasn't done, would let an ionised one find lower sites and the glass close up further about it, and so raise its levels. Where no other start held two electrons, some moved metals or an O by 1 to 3 Å to make room for them, and how fast such a form arises is unknown. A formation energy has the Fermi level at the conduction edge, counts O from ½O₂ and H from ½H₂ at rest, and has Kumagai and Oba's correction for a charge's images. A level (q/q′) is the Fermi level at which those charges tie. Levels are counted from the same method's conduction edge in the perfect cell, with its atoms at rest, so a negative one is in the gap and a positive one in the band. A site that has no such form, as one that traps nothing, has no value. A random sample of defects was repeated, across some tens of amorphous oxides of In or Sn with various other cations. From each method's conduction edge, 136 levels lay on average 0.53 eV higher in r²SCAN than in the RPA with G₀W₀'s edge, and 0.38 higher in HSE06 (20 and 14% of G₀W₀'s gap). DD-PBE0's and HISS's differed from the RPA's by 2 and 4% of it (root mean squares), though their gaps are 19 and 23% wider. None of those was a one-electron level, or that of a hydroxyl's own search. Shallow forms may ionise in a larger cell. Nothing that this method gives for defects in this film has been checked against measurements. Against six measured amorphous oxides with Sn or Mg, HSE06's gaps were on average 31% too narrow, and HISS's and DD-PBE0's 12 and 15% off (root mean squares). What follows is of the same method in oxides of In, Ga and Zn alone. We found no measured thermodynamic level or formation energy of this defect in an amorphous film, so those and their trends with composition are unchecked. In crystalline ZnO, each method makes the vacancy deep, with no stable +1 charge, as is observed. Its filled level's depth there was 32% (1.0 eV) less than its absorption peak's energy in HSE06, which misses our bar of 0.8 eV, and 9 to 11% less in DD-PBE0 and HISS. With no bar set, 53 neutral vacancies' filled levels in amorphous InGaZnO₄ were compared with the mean optical depths of states in two sorts of transistor, which were put down to vacancies only by comparison with DFT. On average HSE06's were 17 and 31% too shallow, DD-PBE0's 36 and 13% too deep, and HISS's within 15%. HSE06's gap of amorphous InGaZnO₄ is 21% under measured ones, and DD-PBE0's and HISS's are 8 to 9% over."], "members": [{"member": "cell 1, site 108 (In2Zn2)", "r²SCAN": 0.13, "HSE06": -0.08, "DD-PBE0": -0.42, "HISS": -0.36, "HSE06, relaxed": -0.1}, {"member": "cell 1, site 132 (In3Zn)", "r²SCAN": 0.17, "HSE06": -0.05, "DD-PBE0": -0.39, "HISS": -0.31, "HSE06, relaxed": -0.06}, {"member": "cell 1, site 63 (WZn2)", "r²SCAN": 0.5, "HSE06": 0.21, "DD-PBE0": -0.14, "HISS": -0.24, "HSE06, relaxed": 0.18}, {"member": "cell 1, site 86 (In3)", "r²SCAN": -0.16, "HSE06": -0.38, "DD-PBE0": -0.72, "HISS": -0.67, "HSE06, relaxed": -0.4}, {"member": "cell 2, site 113 (In4)", "note": "Its defect led to a lower form of the cell.", "r²SCAN": 0.25, "HSE06": 0.07, "DD-PBE0": -0.26, "HISS": -0.15, "HSE06, relaxed": 0.05}, {"member": "cell 2, site 117 (In2Zn2)", "r²SCAN": -0.33, "HSE06": -0.51, "DD-PBE0": -0.86, "HISS": -0.85}, {"member": "cell 2, site 154 (In3)", "note": "Its defect led to a lower form of the cell.", "r²SCAN": -0.1, "HSE06": -0.29, "DD-PBE0": -0.63, "HISS": -0.59, "HSE06, relaxed": -0.3}, {"member": "cell 2, site 79 (In3Zn)", "r²SCAN": 0.17, "HSE06": -0.08, "DD-PBE0": -0.42, "HISS": -0.46}, {"member": "cell 3, site 118 (In3Zn)", "r²SCAN": 0.13, "HSE06": -0.09, "DD-PBE0": -0.43, "HISS": -0.32, "HSE06, relaxed": -0.11}, {"member": "cell 3, site 122 (WZn)", "r²SCAN": 0.53, "HSE06": 0.32, "DD-PBE0": -0.02, "HISS": -0.11, "HSE06, relaxed": 0.33}, {"member": "cell 3, site 70 (In2W)", "r²SCAN": 0.27, "HSE06": 0.1, "DD-PBE0": -0.24, "HISS": -0.11, "HSE06, relaxed": 0.07}, {"member": "cell 3, site 93 (In2Zn)", "r²SCAN": -0.17, "HSE06": -0.38, "DD-PBE0": -0.72, "HISS": -0.65, "HSE06, relaxed": -0.39}, {"member": "cell 4, site 107 (In2Zn2)", "r²SCAN": 0.27, "HSE06": 0.12, "DD-PBE0": -0.23, "HISS": -0.18, "HSE06, relaxed": 0.11}, {"member": "cell 4, site 132 (In3Zn)", "note": "Its defect led to a lower form of the cell.", "r²SCAN": 0.08, "HSE06": -0.14, "DD-PBE0": -0.48, "HISS": -0.4, "HSE06, relaxed": -0.16}, {"member": "cell 4, site 153 (W2)", "note": "Its defect led to a lower form of the cell.", "r²SCAN": -0.01, "HSE06": -0.24, "DD-PBE0": -0.58, "HISS": -0.51, "HSE06, relaxed": -0.26}, {"member": "cell 4, site 76 (In2Zn2)", "r²SCAN": -0.2, "HSE06": -0.47, "DD-PBE0": -0.81, "HISS": -0.77, "HSE06, relaxed": -0.49}, {"member": "cell 5, site 111 (In2W)", "r²SCAN": -0.16, "HSE06": -0.42, "DD-PBE0": -0.76, "HISS": -0.7, "HSE06, relaxed": -0.44}, {"member": "cell 5, site 116 (In2Zn2)", "note": "Its defect led to a lower form of the cell.", "r²SCAN": 0.26, "HSE06": 0.04, "DD-PBE0": -0.29, "HISS": -0.3}, {"member": "cell 5, site 118 (InZn3)", "r²SCAN": -0.18, "HSE06": -0.34, "DD-PBE0": -0.67, "HISS": -0.6, "HSE06, relaxed": -0.38}, {"member": "cell 5, site 78 (In2W)", "note": "Its defect led to a lower form of the cell.", "r²SCAN": 0.14, "HSE06": -0.08, "DD-PBE0": -0.42, "HISS": -0.39, "HSE06, relaxed": -0.11}, {"member": "cell 6, site 124 (In2W)", "HSE06": -0.88, "DD-PBE0": -1.22, "HISS": -1.26, "HSE06, relaxed": -0.92}, {"member": "cell 6, site 151 (In2WZn)", "r²SCAN": 0.01, "HSE06": -0.25, "DD-PBE0": -0.6, "HISS": -0.62}, {"member": "cell 6, site 67 (In2Zn)", "r²SCAN": -0.36, "DD-PBE0": -0.89, "HISS": -0.8, "HSE06, relaxed": -0.59}, {"member": "cell 6, site 97 (WZn)", "note": "Its defect led to a lower form of the cell. Its trapped form is shallow in r²SCAN.", "r²SCAN": 0.53, "HSE06": 0.35, "DD-PBE0": 0.01, "HISS": 0.08, "HSE06, relaxed": 0.3}]}, {"quantity": "the level (+2/0) from the conduction edge with both charges at the chosen site, before any settling elsewhere, in eV", "methods_and_checks": ["Plane-wave PAW DFT, in periodic amorphous cells of 52 to 72 metal atoms that a learned potential quenched and r²SCAN relaxed. r²SCAN found the structures, and the hybrids are single points there. DD-PBE0 has 1/ε∞ of exact exchange, and HISS is a double range-separated hybrid. \"HSE06, relaxed\" is no single point, but has each structure converged again in HSE06. At each charge DFT relaxed starting structures about the site, and for a full shell that stayed there a learned potential proposed more. The lowest form at the site was taken, which needn't be the lowest in the cell. Where hops were searched, it then settled, step by step, into any lower minimum that it reaches with its electrons kept, either over less than 0.2 eV or, if that minimum is no hop away, by a way no higher than its lowest hop. Values are for the settled form unless they say otherwise. No search was made for single electrons on one or two W ions, which r²SCAN may not hold. A vacancy lies at that O site of the perfect film which is left over when all O are matched to those by the least movement, so it can move while trapped electrons stay on some of the same metals. An ionised one often settles at another site, and its main level then includes that move. Annealing, which wasn't done, would let an ionised one find lower sites and the glass close up further about it, and so raise its levels. Where no other start held two electrons, some moved metals or an O by 1 to 3 Å to make room for them, and how fast such a form arises is unknown. A formation energy has the Fermi level at the conduction edge, counts O from ½O₂ and H from ½H₂ at rest, and has Kumagai and Oba's correction for a charge's images. A level (q/q′) is the Fermi level at which those charges tie. Levels are counted from the same method's conduction edge in the perfect cell, with its atoms at rest, so a negative one is in the gap and a positive one in the band. A site that has no such form, as one that traps nothing, has no value. A random sample of defects was repeated, across some tens of amorphous oxides of In or Sn with various other cations. From each method's conduction edge, 136 levels lay on average 0.53 eV higher in r²SCAN than in the RPA with G₀W₀'s edge, and 0.38 higher in HSE06 (20 and 14% of G₀W₀'s gap). DD-PBE0's and HISS's differed from the RPA's by 2 and 4% of it (root mean squares), though their gaps are 19 and 23% wider. None of those was a one-electron level, or that of a hydroxyl's own search. Shallow forms may ionise in a larger cell. Nothing that this method gives for defects in this film has been checked against measurements. Against six measured amorphous oxides with Sn or Mg, HSE06's gaps were on average 31% too narrow, and HISS's and DD-PBE0's 12 and 15% off (root mean squares). What follows is of the same method in oxides of In, Ga and Zn alone. We found no measured thermodynamic level or formation energy of this defect in an amorphous film, so those and their trends with composition are unchecked. In crystalline ZnO, each method makes the vacancy deep, with no stable +1 charge, as is observed. Its filled level's depth there was 32% (1.0 eV) less than its absorption peak's energy in HSE06, which misses our bar of 0.8 eV, and 9 to 11% less in DD-PBE0 and HISS. With no bar set, 53 neutral vacancies' filled levels in amorphous InGaZnO₄ were compared with the mean optical depths of states in two sorts of transistor, which were put down to vacancies only by comparison with DFT. On average HSE06's were 17 and 31% too shallow, DD-PBE0's 36 and 13% too deep, and HISS's within 15%. HSE06's gap of amorphous InGaZnO₄ is 21% under measured ones, and DD-PBE0's and HISS's are 8 to 9% over."], "members": [{"member": "cell 1, site 108 (In2Zn2)", "r²SCAN": 0.13, "HSE06": -0.08, "DD-PBE0": -0.42, "HISS": -0.36, "HSE06, relaxed": -0.1}, {"member": "cell 1, site 132 (In3Zn)", "r²SCAN": -0.12, "HSE06": -0.37, "DD-PBE0": -0.71, "HISS": -0.67, "HSE06, relaxed": -0.4}, {"member": "cell 1, site 86 (In3)", "r²SCAN": -0.86, "HSE06": -1.11, "DD-PBE0": -1.46, "HISS": -1.47, "HSE06, relaxed": -1.12}, {"member": "cell 2, site 117 (In2Zn2)", "r²SCAN": -0.79, "DD-PBE0": -1.36, "HISS": -1.42, "HSE06, relaxed": -1.05}, {"member": "cell 2, site 154 (In3)", "note": "Its defect led to a lower form of the cell.", "r²SCAN": -0.09, "HSE06": -0.25, "DD-PBE0": -0.59, "HISS": -0.51, "HSE06, relaxed": -0.27}, {"member": "cell 2, site 79 (In3Zn)", "r²SCAN": -0.09, "HSE06": -0.29, "DD-PBE0": -0.63, "HISS": -0.58}, {"member": "cell 3, site 118 (In3Zn)", "r²SCAN": -0.03, "HSE06": -0.24, "DD-PBE0": -0.57, "HISS": -0.47, "HSE06, relaxed": -0.25}, {"member": "cell 3, site 93 (In2Zn)", "r²SCAN": -0.21, "HSE06": -0.5, "DD-PBE0": -0.85, "HISS": -0.91, "HSE06, relaxed": -0.55}, {"member": "cell 4, site 107 (In2Zn2)", "r²SCAN": -0.16, "HSE06": -0.29, "DD-PBE0": -0.63, "HISS": -0.52}, {"member": "cell 4, site 132 (In3Zn)", "note": "Its defect led to a lower form of the cell.", "r²SCAN": 0.03, "HSE06": -0.22, "HISS": -0.54, "HSE06, relaxed": -0.24}, {"member": "cell 4, site 76 (In2Zn2)", "r²SCAN": 0.1, "HSE06": -0.14, "DD-PBE0": -0.48, "HISS": -0.46, "HSE06, relaxed": -0.15}, {"member": "cell 5, site 111 (In2W)", "r²SCAN": -0.16, "HSE06": -0.42, "DD-PBE0": -0.76, "HISS": -0.7, "HSE06, relaxed": -0.44}, {"member": "cell 5, site 116 (In2Zn2)", "note": "Its defect led to a lower form of the cell.", "r²SCAN": 0.05, "HSE06": -0.09, "DD-PBE0": -0.42, "HISS": -0.25, "HSE06, relaxed": -0.11}, {"member": "cell 5, site 118 (InZn3)", "r²SCAN": -0.65, "HSE06": -0.94, "DD-PBE0": -1.29, "HISS": -1.34, "HSE06, relaxed": -0.96}, {"member": "cell 6, site 124 (In2W)", "r²SCAN": -0.22, "HSE06": -0.52, "DD-PBE0": -0.85, "HISS": -0.84, "HSE06, relaxed": -0.55}, {"member": "cell 6, site 67 (In2Zn)", "r²SCAN": -0.22, "HSE06": -0.46, "DD-PBE0": -0.81, "HISS": -0.8, "HSE06, relaxed": -0.5}]}, {"quantity": "the formation energy at charge +2, in eV", "methods_and_checks": ["Plane-wave PAW DFT, in periodic amorphous cells of 52 to 72 metal atoms that a learned potential quenched and r²SCAN relaxed. r²SCAN found the structures, and the hybrids are single points there. DD-PBE0 has 1/ε∞ of exact exchange, and HISS is a double range-separated hybrid. \"HSE06, relaxed\" is no single point, but has each structure converged again in HSE06. At each charge DFT relaxed starting structures about the site, and for a full shell that stayed there a learned potential proposed more. The lowest form at the site was taken, which needn't be the lowest in the cell. Where hops were searched, it then settled, step by step, into any lower minimum that it reaches with its electrons kept, either over less than 0.2 eV or, if that minimum is no hop away, by a way no higher than its lowest hop. Values are for the settled form unless they say otherwise. No search was made for single electrons on one or two W ions, which r²SCAN may not hold. A vacancy lies at that O site of the perfect film which is left over when all O are matched to those by the least movement, so it can move while trapped electrons stay on some of the same metals. An ionised one often settles at another site, and its main level then includes that move. Annealing, which wasn't done, would let an ionised one find lower sites and the glass close up further about it, and so raise its levels. Where no other start held two electrons, some moved metals or an O by 1 to 3 Å to make room for them, and how fast such a form arises is unknown. A formation energy has the Fermi level at the conduction edge, counts O from ½O₂ and H from ½H₂ at rest, and has Kumagai and Oba's correction for a charge's images. A level (q/q′) is the Fermi level at which those charges tie. Levels are counted from the same method's conduction edge in the perfect cell, with its atoms at rest, so a negative one is in the gap and a positive one in the band. A site that has no such form, as one that traps nothing, has no value. A random sample of defects was repeated, across some tens of amorphous oxides of In or Sn with various other cations. From each method's conduction edge, 136 levels lay on average 0.53 eV higher in r²SCAN than in the RPA with G₀W₀'s edge, and 0.38 higher in HSE06 (20 and 14% of G₀W₀'s gap). DD-PBE0's and HISS's differed from the RPA's by 2 and 4% of it (root mean squares), though their gaps are 19 and 23% wider. None of those was a one-electron level, or that of a hydroxyl's own search. Shallow forms may ionise in a larger cell. Nothing that this method gives for defects in this film has been checked against measurements. Against six measured amorphous oxides with Sn or Mg, HSE06's gaps were on average 31% too narrow, and HISS's and DD-PBE0's 12 and 15% off (root mean squares). What follows is of the same method in oxides of In, Ga and Zn alone. We found no measured thermodynamic level or formation energy of this defect in an amorphous film, so those and their trends with composition are unchecked. In crystalline ZnO, each method makes the vacancy deep, with no stable +1 charge, as is observed. Its filled level's depth there was 32% (1.0 eV) less than its absorption peak's energy in HSE06, which misses our bar of 0.8 eV, and 9 to 11% less in DD-PBE0 and HISS. With no bar set, 53 neutral vacancies' filled levels in amorphous InGaZnO₄ were compared with the mean optical depths of states in two sorts of transistor, which were put down to vacancies only by comparison with DFT. On average HSE06's were 17 and 31% too shallow, DD-PBE0's 36 and 13% too deep, and HISS's within 15%. HSE06's gap of amorphous InGaZnO₄ is 21% under measured ones, and DD-PBE0's and HISS's are 8 to 9% over."], "members": [{"member": "cell 1, site 108 (In2Zn2)", "r²SCAN": 3.19, "HSE06": 3.35, "DD-PBE0": 4.05, "HISS": 4.2, "HSE06, relaxed": 3.4}, {"member": "cell 1, site 132 (In3Zn)", "r²SCAN": 4.05, "HSE06": 4.25, "DD-PBE0": 4.96, "HISS": 5.26, "HSE06, relaxed": 4.3}, {"member": "cell 1, site 63 (WZn2)", "note": "Its own metals are In2Zn.", "r²SCAN": 3.53, "HSE06": 3.67, "DD-PBE0": 4.37, "HISS": 4.55, "HSE06, relaxed": 3.71}, {"member": "cell 1, site 86 (In3)", "r²SCAN": 4.78, "HSE06": 4.99, "DD-PBE0": 5.7, "HISS": 6.08, "HSE06, relaxed": 5.01}, {"member": "cell 2, site 113 (In4)", "note": "Its own metals are In2WZn. Its defect led to a lower form of the cell.", "r²SCAN": 3.07, "HSE06": 3.08, "DD-PBE0": 3.78, "HISS": 3.92, "HSE06, relaxed": 3.12}, {"member": "cell 2, site 117 (In2Zn2)", "r²SCAN": 4.48, "HSE06": 4.7, "DD-PBE0": 5.41, "HISS": 5.69, "HSE06, relaxed": 4.84}, {"member": "cell 2, site 154 (In3)", "note": "Its defect led to a lower form of the cell.", "r²SCAN": 3.47, "HSE06": 3.56, "DD-PBE0": 4.26, "HISS": 4.48, "HSE06, relaxed": 3.59}, {"member": "cell 2, site 79 (In3Zn)", "r²SCAN": 3.61, "HSE06": 3.78, "DD-PBE0": 4.47, "HISS": 4.69, "HSE06, relaxed": 3.87}, {"member": "cell 3, site 118 (In3Zn)", "r²SCAN": 2.91, "HSE06": 3.08, "DD-PBE0": 3.78, "HISS": 3.97, "HSE06, relaxed": 3.09}, {"member": "cell 3, site 122 (WZn)", "note": "Its own metals are In2Zn2.", "r²SCAN": 3.21, "HSE06": 3.49, "DD-PBE0": 4.19, "HISS": 4.64, "HSE06, relaxed": 3.47}, {"member": "cell 3, site 70 (In2W)", "note": "Its own metals are In3Zn.", "r²SCAN": 2.91, "HSE06": 3.08, "DD-PBE0": 3.78, "HISS": 3.97, "HSE06, relaxed": 3.09}, {"member": "cell 3, site 93 (In2Zn)", "r²SCAN": 3.53, "HSE06": 3.84, "DD-PBE0": 4.54, "HISS": 4.97, "HSE06, relaxed": 3.91}, {"member": "cell 4, site 107 (In2Zn2)", "r²SCAN": 4.23, "HSE06": 4.31, "DD-PBE0": 5.01, "HISS": 5.24}, {"member": "cell 4, site 132 (In3Zn)", "note": "Its defect led to a lower form of the cell.", "r²SCAN": 3.62, "HSE06": 3.94, "DD-PBE0": 4.65, "HISS": 5.15, "HSE06, relaxed": 3.99}, {"member": "cell 4, site 153 (W2)", "note": "Its defect led to a lower form of the cell.", "r²SCAN": 3.16, "HSE06": 3.41, "DD-PBE0": 4.1, "HISS": 4.33, "HSE06, relaxed": 3.44}, {"member": "cell 4, site 76 (In2Zn2)", "r²SCAN": 3.27, "HSE06": 3.57, "DD-PBE0": 4.27, "HISS": 4.58, "HSE06, relaxed": 3.59}, {"member": "cell 5, site 111 (In2W)", "r²SCAN": 3.89, "HSE06": 4.09, "DD-PBE0": 4.78, "HISS": 5.03, "HSE06, relaxed": 4.13}, {"member": "cell 5, site 116 (In2Zn2)", "note": "Its defect led to a lower form of the cell.", "r²SCAN": 3.89, "HSE06": 3.89, "DD-PBE0": 4.57, "HISS": 4.58, "HSE06, relaxed": 3.93}, {"member": "cell 5, site 118 (InZn3)", "note": "Its own metals are InWZn.", "r²SCAN": 3.55, "HSE06": 3.73, "DD-PBE0": 4.42, "HISS": 4.66, "HSE06, relaxed": 3.75}, {"member": "cell 5, site 78 (In2W)", "note": "Its own metals are InWZn. Its defect led to a lower form of the cell.", "r²SCAN": 3.44, "HSE06": 3.63, "DD-PBE0": 4.33, "HISS": 4.68, "HSE06, relaxed": 3.68}, {"member": "cell 6, site 124 (In2W)", "r²SCAN": 4.23, "HSE06": 4.61, "DD-PBE0": 5.31, "HISS": 5.74, "HSE06, relaxed": 4.68}, {"member": "cell 6, site 151 (In2WZn)", "note": "Its own metals are InWZn.", "r²SCAN": 3.08, "HSE06": 3.29, "DD-PBE0": 3.99, "HISS": 4.29, "HSE06, relaxed": 3.35}, {"member": "cell 6, site 67 (In2Zn)", "r²SCAN": 3.9, "HSE06": 4.1, "DD-PBE0": 4.81, "HISS": 5.23, "HSE06, relaxed": 4.16}, {"member": "cell 6, site 97 (WZn)", "note": "Its own metals are InWZn. Its defect led to a lower form of the cell.", "r²SCAN": 3.37, "HSE06": 3.58, "DD-PBE0": 4.28, "HISS": 4.57, "HSE06, relaxed": 3.69}], "agreement": {"margin": 0.05, "all methods": {"on_each_member's_sign": {"agree": 24, "disagree": 0}, "on_each_pair's_order": {"agree": 226, "disagree": 16, "too_close_to_tell": 34}}, "HSE06 against r²SCAN": {"on_each_member's_sign": {"agree": 24, "disagree": 0}, "on_each_pair's_order": {"agree": 251, "disagree": 1, "too_close_to_tell": 24}, "mean_difference": 0.194, "mean_absolute_difference_as_percent_of_the_mean_size": 5.4, "mean_absolute_difference_in_changes_between_members_as_percent_of_their_mean_size": 17.8}, "DD-PBE0 against r²SCAN": {"on_each_member's_sign": {"agree": 24, "disagree": 0}, "on_each_pair's_order": {"agree": 250, "disagree": 2, "too_close_to_tell": 24}, "mean_difference": 0.893, "mean_absolute_difference_as_percent_of_the_mean_size": 24.8, "mean_absolute_difference_in_changes_between_members_as_percent_of_their_mean_size": 18.4}, "HISS against r²SCAN": {"on_each_member's_sign": {"agree": 24, "disagree": 0}, "on_each_pair's_order": {"agree": 227, "disagree": 16, "too_close_to_tell": 33}, "mean_difference": 1.17, "mean_absolute_difference_as_percent_of_the_mean_size": 32.6, "mean_absolute_difference_in_changes_between_members_as_percent_of_their_mean_size": 40.4}, "HSE06, relaxed against r²SCAN": {"on_each_member's_sign": {"agree": 23, "disagree": 0}, "on_each_pair's_order": {"agree": 229, "disagree": 2, "too_close_to_tell": 22}, "mean_difference": 0.246, "mean_absolute_difference_as_percent_of_the_mean_size": 6.9, "mean_absolute_difference_in_changes_between_members_as_percent_of_their_mean_size": 20.3}}}, {"quantity": "the formation energy at charge 0, in eV", "methods_and_checks": ["Plane-wave PAW DFT, in periodic amorphous cells of 52 to 72 metal atoms that a learned potential quenched and r²SCAN relaxed. r²SCAN found the structures, and the hybrids are single points there. DD-PBE0 has 1/ε∞ of exact exchange, and HISS is a double range-separated hybrid. \"HSE06, relaxed\" is no single point, but has each structure converged again in HSE06. At each charge DFT relaxed starting structures about the site, and for a full shell that stayed there a learned potential proposed more. The lowest form at the site was taken, which needn't be the lowest in the cell. Where hops were searched, it then settled, step by step, into any lower minimum that it reaches with its electrons kept, either over less than 0.2 eV or, if that minimum is no hop away, by a way no higher than its lowest hop. Values are for the settled form unless they say otherwise. No search was made for single electrons on one or two W ions, which r²SCAN may not hold. A vacancy lies at that O site of the perfect film which is left over when all O are matched to those by the least movement, so it can move while trapped electrons stay on some of the same metals. An ionised one often settles at another site, and its main level then includes that move. Annealing, which wasn't done, would let an ionised one find lower sites and the glass close up further about it, and so raise its levels. Where no other start held two electrons, some moved metals or an O by 1 to 3 Å to make room for them, and how fast such a form arises is unknown. A formation energy has the Fermi level at the conduction edge, counts O from ½O₂ and H from ½H₂ at rest, and has Kumagai and Oba's correction for a charge's images. A level (q/q′) is the Fermi level at which those charges tie. Levels are counted from the same method's conduction edge in the perfect cell, with its atoms at rest, so a negative one is in the gap and a positive one in the band. A site that has no such form, as one that traps nothing, has no value. A random sample of defects was repeated, across some tens of amorphous oxides of In or Sn with various other cations. From each method's conduction edge, 136 levels lay on average 0.53 eV higher in r²SCAN than in the RPA with G₀W₀'s edge, and 0.38 higher in HSE06 (20 and 14% of G₀W₀'s gap). DD-PBE0's and HISS's differed from the RPA's by 2 and 4% of it (root mean squares), though their gaps are 19 and 23% wider. None of those was a one-electron level, or that of a hydroxyl's own search. Shallow forms may ionise in a larger cell. Nothing that this method gives for defects in this film has been checked against measurements. Against six measured amorphous oxides with Sn or Mg, HSE06's gaps were on average 31% too narrow, and HISS's and DD-PBE0's 12 and 15% off (root mean squares). What follows is of the same method in oxides of In, Ga and Zn alone. We found no measured thermodynamic level or formation energy of this defect in an amorphous film, so those and their trends with composition are unchecked. In crystalline ZnO, each method makes the vacancy deep, with no stable +1 charge, as is observed. Its filled level's depth there was 32% (1.0 eV) less than its absorption peak's energy in HSE06, which misses our bar of 0.8 eV, and 9 to 11% less in DD-PBE0 and HISS. With no bar set, 53 neutral vacancies' filled levels in amorphous InGaZnO₄ were compared with the mean optical depths of states in two sorts of transistor, which were put down to vacancies only by comparison with DFT. On average HSE06's were 17 and 31% too shallow, DD-PBE0's 36 and 13% too deep, and HISS's within 15%. HSE06's gap of amorphous InGaZnO₄ is 21% under measured ones, and DD-PBE0's and HISS's are 8 to 9% over."], "members": [{"member": "cell 1, site 108 (In2Zn2)", "r²SCAN": 3.45, "HSE06": 3.2, "DD-PBE0": 3.21, "HISS": 3.48, "HSE06, relaxed": 3.2}, {"member": "cell 1, site 132 (In3Zn)", "r²SCAN": 3.81, "HSE06": 3.51, "DD-PBE0": 3.54, "HISS": 3.93, "HSE06, relaxed": 3.51}, {"member": "cell 1, site 63 (WZn2)", "note": "Its own metals are InW.", "r²SCAN": 4.04, "HSE06": 3.77, "DD-PBE0": 3.78, "HISS": 4.0, "HSE06, relaxed": 3.77}, {"member": "cell 1, site 86 (In3)", "r²SCAN": 3.07, "HSE06": 2.77, "DD-PBE0": 2.79, "HISS": 3.15, "HSE06, relaxed": 2.77}, {"member": "cell 2, site 113 (In4)", "note": "Its defect led to a lower form of the cell.", "r²SCAN": 3.62, "HSE06": 3.39, "DD-PBE0": 3.41, "HISS": 3.82, "HSE06, relaxed": 3.39}, {"member": "cell 2, site 117 (In2Zn2)", "r²SCAN": 2.91, "HSE06": 2.67, "DD-PBE0": 2.68, "HISS": 2.84, "HSE06, relaxed": 2.73}, {"member": "cell 2, site 154 (In3)", "note": "Its defect led to a lower form of the cell.", "r²SCAN": 3.28, "HSE06": 3.06, "DD-PBE0": 3.08, "HISS": 3.45, "HSE06, relaxed": 3.06}, {"member": "cell 2, site 79 (In3Zn)", "r²SCAN": 3.42, "HSE06": 3.19, "DD-PBE0": 3.22, "HISS": 3.53}, {"member": "cell 3, site 118 (In3Zn)", "r²SCAN": 2.86, "HSE06": 2.61, "DD-PBE0": 2.64, "HISS": 3.03, "HSE06, relaxed": 2.59}, {"member": "cell 3, site 122 (WZn)", "r²SCAN": 4.27, "HSE06": 4.13, "DD-PBE0": 4.15, "HISS": 4.43, "HSE06, relaxed": 4.13}, {"member": "cell 3, site 70 (In2W)", "note": "Its own metals are In2Zn.", "r²SCAN": 3.01, "HSE06": 2.82, "DD-PBE0": 2.84, "HISS": 3.25, "HSE06, relaxed": 2.81}, {"member": "cell 3, site 93 (In2Zn)", "r²SCAN": 3.1, "HSE06": 2.83, "DD-PBE0": 2.85, "HISS": 3.15, "HSE06, relaxed": 2.82}, {"member": "cell 4, site 107 (In2Zn2)", "r²SCAN": 3.91, "HSE06": 3.74, "DD-PBE0": 3.76, "HISS": 4.2, "HSE06, relaxed": 3.73}, {"member": "cell 4, site 132 (In3Zn)", "note": "Its defect led to a lower form of the cell.", "r²SCAN": 3.67, "HSE06": 3.49, "DD-PBE0": 3.52, "HISS": 4.07, "HSE06, relaxed": 3.5}, {"member": "cell 4, site 153 (W2)", "note": "Its own metals are In2WZn. Its defect led to a lower form of the cell.", "r²SCAN": 3.83, "HSE06": 3.83, "DD-PBE0": 3.86, "HISS": 4.37}, {"member": "cell 4, site 76 (In2Zn2)", "r²SCAN": 3.47, "HSE06": 3.28, "DD-PBE0": 3.3, "HISS": 3.66, "HSE06, relaxed": 3.29}, {"member": "cell 5, site 111 (In2W)", "r²SCAN": 3.58, "HSE06": 3.25, "DD-PBE0": 3.27, "HISS": 3.63, "HSE06, relaxed": 3.25}, {"member": "cell 5, site 116 (In2Zn2)", "note": "Its defect led to a lower form of the cell.", "r²SCAN": 3.99, "HSE06": 3.71, "DD-PBE0": 3.73, "HISS": 4.07, "HSE06, relaxed": 3.72}, {"member": "cell 5, site 118 (InZn3)", "r²SCAN": 3.96, "HSE06": 3.63, "DD-PBE0": 3.66, "HISS": 3.89, "HSE06, relaxed": 3.6}, {"member": "cell 5, site 78 (In2W)", "note": "Its defect led to a lower form of the cell.", "r²SCAN": 4.55, "HSE06": 4.25, "DD-PBE0": 4.26, "HISS": 4.45, "HSE06, relaxed": 4.24}, {"member": "cell 6, site 124 (In2W)", "r²SCAN": 3.79, "HSE06": 3.58, "DD-PBE0": 3.6, "HISS": 4.07, "HSE06, relaxed": 3.58}, {"member": "cell 6, site 151 (In2WZn)", "r²SCAN": 3.01, "HSE06": 2.65, "DD-PBE0": 2.65, "HISS": 2.86}, {"member": "cell 6, site 67 (In2Zn)", "r²SCAN": 3.46, "HSE06": 3.18, "DD-PBE0": 3.19, "HISS": 3.64, "HSE06, relaxed": 3.16}, {"member": "cell 6, site 97 (WZn)", "note": "Its own metals are InWZn. Its defect led to a lower form of the cell. Its trapped form is shallow in r²SCAN.", "r²SCAN": 3.98, "HSE06": 3.75, "DD-PBE0": 3.79, "HISS": 4.21, "HSE06, relaxed": 3.76}], "agreement": {"margin": 0.05, "all methods": {"on_each_member's_sign": {"agree": 24, "disagree": 0}, "on_each_pair's_order": {"agree": 228, "disagree": 18, "too_close_to_tell": 30}}, "HSE06 against r²SCAN": {"on_each_member's_sign": {"agree": 24, "disagree": 0}, "on_each_pair's_order": {"agree": 240, "disagree": 5, "too_close_to_tell": 31}, "mean_difference": -0.24, "mean_absolute_difference_as_percent_of_the_mean_size": 6.7, "mean_absolute_difference_in_changes_between_members_as_percent_of_their_mean_size": 15.5}, "DD-PBE0 against r²SCAN": {"on_each_member's_sign": {"agree": 24, "disagree": 0}, "on_each_pair's_order": {"agree": 241, "disagree": 5, "too_close_to_tell": 30}, "mean_difference": -0.219, "mean_absolute_difference_as_percent_of_the_mean_size": 6.2, "mean_absolute_difference_in_changes_between_members_as_percent_of_their_mean_size": 16.3}, "HISS against r²SCAN": {"on_each_member's_sign": {"agree": 24, "disagree": 0}, "on_each_pair's_order": {"agree": 231, "disagree": 16, "too_close_to_tell": 29}, "mean_difference": 0.131, "mean_absolute_difference_as_percent_of_the_mean_size": 4.6, "mean_absolute_difference_in_changes_between_members_as_percent_of_their_mean_size": 34.9}, "HSE06, relaxed against r²SCAN": {"on_each_member's_sign": {"agree": 21, "disagree": 0}, "on_each_pair's_order": {"agree": 186, "disagree": 0, "too_close_to_tell": 24}, "mean_difference": -0.246, "mean_absolute_difference_as_percent_of_the_mean_size": 6.8, "mean_absolute_difference_in_changes_between_members_as_percent_of_their_mean_size": 13.0}}}, {"quantity": "the barrier of the lowest hop found at charge +2 (the vacancy moves), in eV", "methods_and_checks": ["Plane-wave PAW DFT, in periodic amorphous cells of 52 to 72 metal atoms that a learned potential quenched and r²SCAN relaxed. r²SCAN found the structures, and the hybrids are single points there. DD-PBE0 has 1/ε∞ of exact exchange, and HISS is a double range-separated hybrid. \"HSE06, relaxed\" is no single point, but has each structure converged again in HSE06. At each charge DFT relaxed starting structures about the site, and for a full shell that stayed there a learned potential proposed more. The lowest form at the site was taken, which needn't be the lowest in the cell. Where hops were searched, it then settled, step by step, into any lower minimum that it reaches with its electrons kept, either over less than 0.2 eV or, if that minimum is no hop away, by a way no higher than its lowest hop. Values are for the settled form unless they say otherwise. No search was made for single electrons on one or two W ions, which r²SCAN may not hold. A vacancy lies at that O site of the perfect film which is left over when all O are matched to those by the least movement, so it can move while trapped electrons stay on some of the same metals. An ionised one often settles at another site, and its main level then includes that move. Annealing, which wasn't done, would let an ionised one find lower sites and the glass close up further about it, and so raise its levels. Where no other start held two electrons, some moved metals or an O by 1 to 3 Å to make room for them, and how fast such a form arises is unknown. A hop moves an O or H by over 1.5 Å to another site, or changes what an H is bonded to. It keeps any trapped electrons at every minimum and saddle on its way, and in r²SCAN has a barrier back of at least 0.15 eV. Its barrier is r²SCAN's highest saddle over the start, with no zero-point energy or correction for images. Where it has several, those within 0.1 eV of that one were tested too, and some lower ones, as where its prefactor is large. Its rate adds the waiting time over any of them that lengthens the wait by a quarter or more in some method. An untested one may still be the slowest. A rate is along that one way, and counts no time in any minimum but the start. A hop's end may fall further. A single hop may be undone, so these aren't the activation energies of diffusion. A hop is a site's lowest of its sort in r²SCAN, even where the defect would sooner ionise. A site has no value where none of that sort was converged, and may have none where its search suggests a lower one, so those that have one needn't be typical. Nor has it one in a method in which the hop is shallow, with a filled level at its start or a counted saddle over the conduction edge or within 0.3 eV of it. A random sample of defects was repeated, across some tens of amorphous oxides of In or Sn with various other cations. Against the RPA at the same structures, 227 barriers differed by 14% of their mean in r²SCAN, 8% in HSE06, 7% in DD-PBE0 and 18% in HISS (root mean squares). On average r²SCAN's were 7% lower, and HISS's 7% higher. The following tests are of the same methods in amorphous In–Ga–Zn oxides, and not in this film. Converged again in cells eight times as large, in r²SCAN at the lower cutoff, 61 barriers moved by 0.10 eV (root mean square; 12% of their mean), and most where the defect rearranges the film widely. Nine more had saddles whose filled level lay over r²SCAN's conduction edge or within 0.3 eV of it, and at least four of those ionised. Even with their electrons kept at the defect, the nine fell by 25% on average (17% in HSE06 at those structures), and two by over 75%. Nothing that this method gives for defects in this film has been checked against measurements. Against six measured amorphous oxides with Sn or Mg, HSE06's gaps were on average 31% too narrow, and HISS's and DD-PBE0's 12 and 15% off (root mean squares). What follows is of the same method in oxides of In, Ga and Zn alone. We found no measured barrier or rate that is known to be this defect's, so these values are unchecked. Models of films' anneals and transistors' drift that were built on like calculations have missed their tests against measurements."], "members": [{"member": "cell 1, site 108 (In2Zn2)", "r²SCAN": 0.88, "HSE06": 0.95, "DD-PBE0": 0.96, "HISS": 1.14, "HSE06, relaxed": 0.93}, {"member": "cell 1, site 132 (In3Zn)", "r²SCAN": 0.42, "HSE06": 0.43, "DD-PBE0": 0.43, "HISS": 0.52, "HSE06, relaxed": 0.42}, {"member": "cell 1, site 63 (WZn2)", "note": "Its own metals are In2Zn.", "r²SCAN": 0.88, "HSE06": 0.98, "DD-PBE0": 0.98, "HISS": 1.1, "HSE06, relaxed": 1.0}, {"member": "cell 1, site 86 (In3)", "r²SCAN": 0.4, "HSE06": 0.47, "DD-PBE0": 0.47, "HISS": 0.57, "HSE06, relaxed": 0.49}, {"member": "cell 2, site 113 (In4)", "note": "Its own metals are In2WZn. Its defect led to a lower form of the cell.", "r²SCAN": 0.97, "HSE06": 1.11, "DD-PBE0": 1.11, "HISS": 1.26, "HSE06, relaxed": 1.08}, {"member": "cell 2, site 117 (In2Zn2)", "r²SCAN": 0.29, "HSE06": 0.22, "DD-PBE0": 0.22, "HISS": 0.16}, {"member": "cell 2, site 154 (In3)", "note": "Its defect led to a lower form of the cell.", "r²SCAN": 0.25, "HSE06": 0.2, "DD-PBE0": 0.2, "HISS": 0.16, "HSE06, relaxed": 0.21}, {"member": "cell 2, site 79 (In3Zn)", "r²SCAN": 0.44, "HSE06": 0.62, "DD-PBE0": 0.63, "HISS": 0.93, "HSE06, relaxed": 0.62}, {"member": "cell 3, site 118 (In3Zn)", "r²SCAN": 0.21, "HSE06": 0.19, "DD-PBE0": 0.19, "HISS": 0.17, "HSE06, relaxed": 0.23}, {"member": "cell 3, site 122 (WZn)", "note": "Its own metals are In2Zn2.", "r²SCAN": 0.77, "HSE06": 0.87, "DD-PBE0": 0.87, "HISS": 0.92, "HSE06, relaxed": 0.91}, {"member": "cell 3, site 70 (In2W)", "note": "Its own metals are In3Zn.", "r²SCAN": 0.21, "HSE06": 0.19, "DD-PBE0": 0.19, "HISS": 0.17}, {"member": "cell 3, site 93 (In2Zn)", "r²SCAN": 0.7, "HSE06": 0.74, "DD-PBE0": 0.75, "HISS": 0.91, "HSE06, relaxed": 0.72}, {"member": "cell 4, site 107 (In2Zn2)", "r²SCAN": 0.67, "HSE06": 0.67, "DD-PBE0": 0.67, "HISS": 0.65}, {"member": "cell 4, site 132 (In3Zn)", "note": "Its defect led to a lower form of the cell.", "r²SCAN": 0.51, "HSE06": 0.6, "DD-PBE0": 0.6, "HISS": 0.67, "HSE06, relaxed": 0.58}, {"member": "cell 4, site 153 (W2)", "note": "Its defect led to a lower form of the cell.", "r²SCAN": 0.29, "HSE06": 0.23, "DD-PBE0": 0.24, "HISS": 0.31, "HSE06, relaxed": 0.22}, {"member": "cell 4, site 76 (In2Zn2)", "r²SCAN": 1.13, "HSE06": 1.06, "DD-PBE0": 1.07, "HISS": 1.03, "HSE06, relaxed": 1.05}, {"member": "cell 5, site 111 (In2W)", "r²SCAN": 0.37, "HSE06": 0.37, "DD-PBE0": 0.37, "HISS": 0.39, "HSE06, relaxed": 0.37}, {"member": "cell 5, site 116 (In2Zn2)", "note": "Its defect led to a lower form of the cell.", "r²SCAN": 0.4, "HSE06": 0.44, "DD-PBE0": 0.45, "HISS": 0.53}, {"member": "cell 5, site 118 (InZn3)", "note": "Its own metals are InWZn.", "r²SCAN": 0.4, "HSE06": 0.46, "DD-PBE0": 0.47, "HISS": 0.67, "HSE06, relaxed": 0.47}, {"member": "cell 5, site 78 (In2W)", "note": "Its own metals are InWZn. Its defect led to a lower form of the cell.", "r²SCAN": 0.98, "HSE06": 1.01, "DD-PBE0": 1.0, "HISS": 1.04, "HSE06, relaxed": 1.0}, {"member": "cell 6, site 151 (In2WZn)", "note": "Its own metals are InWZn.", "r²SCAN": 0.31, "HSE06": 0.31, "DD-PBE0": 0.32, "HISS": 0.36, "HSE06, relaxed": 0.32}, {"member": "cell 6, site 67 (In2Zn)", "r²SCAN": 0.42, "HSE06": 0.49, "DD-PBE0": 0.49, "HSE06, relaxed": 0.52}, {"member": "cell 6, site 97 (WZn)", "note": "Its own metals are InWZn. Its defect led to a lower form of the cell.", "r²SCAN": 0.88, "HSE06": 0.84, "DD-PBE0": 0.85, "HISS": 0.97, "HSE06, relaxed": 0.81}]}, {"quantity": "the barrier of the lowest hop found at charge 0 (the vacancy moves), in eV", "methods_and_checks": ["Plane-wave PAW DFT, in periodic amorphous cells of 52 to 72 metal atoms that a learned potential quenched and r²SCAN relaxed. r²SCAN found the structures, and the hybrids are single points there. DD-PBE0 has 1/ε∞ of exact exchange, and HISS is a double range-separated hybrid. \"HSE06, relaxed\" is no single point, but has each structure converged again in HSE06. At each charge DFT relaxed starting structures about the site, and for a full shell that stayed there a learned potential proposed more. The lowest form at the site was taken, which needn't be the lowest in the cell. Where hops were searched, it then settled, step by step, into any lower minimum that it reaches with its electrons kept, either over less than 0.2 eV or, if that minimum is no hop away, by a way no higher than its lowest hop. Values are for the settled form unless they say otherwise. No search was made for single electrons on one or two W ions, which r²SCAN may not hold. A vacancy lies at that O site of the perfect film which is left over when all O are matched to those by the least movement, so it can move while trapped electrons stay on some of the same metals. An ionised one often settles at another site, and its main level then includes that move. Annealing, which wasn't done, would let an ionised one find lower sites and the glass close up further about it, and so raise its levels. Where no other start held two electrons, some moved metals or an O by 1 to 3 Å to make room for them, and how fast such a form arises is unknown. A hop moves an O or H by over 1.5 Å to another site, or changes what an H is bonded to. It keeps any trapped electrons at every minimum and saddle on its way, and in r²SCAN has a barrier back of at least 0.15 eV. Its barrier is r²SCAN's highest saddle over the start, with no zero-point energy or correction for images. Where it has several, those within 0.1 eV of that one were tested too, and some lower ones, as where its prefactor is large. Its rate adds the waiting time over any of them that lengthens the wait by a quarter or more in some method. An untested one may still be the slowest. A rate is along that one way, and counts no time in any minimum but the start. A hop's end may fall further. A single hop may be undone, so these aren't the activation energies of diffusion. A hop is a site's lowest of its sort in r²SCAN, even where the defect would sooner ionise. A site has no value where none of that sort was converged, and may have none where its search suggests a lower one, so those that have one needn't be typical. Nor has it one in a method in which the hop is shallow, with a filled level at its start or a counted saddle over the conduction edge or within 0.3 eV of it. A random sample of defects was repeated, across some tens of amorphous oxides of In or Sn with various other cations. Against the RPA at the same structures, 227 barriers differed by 14% of their mean in r²SCAN, 8% in HSE06, 7% in DD-PBE0 and 18% in HISS (root mean squares). On average r²SCAN's were 7% lower, and HISS's 7% higher. The following tests are of the same methods in amorphous In–Ga–Zn oxides, and not in this film. Converged again in cells eight times as large, in r²SCAN at the lower cutoff, 61 barriers moved by 0.10 eV (root mean square; 12% of their mean), and most where the defect rearranges the film widely. Nine more had saddles whose filled level lay over r²SCAN's conduction edge or within 0.3 eV of it, and at least four of those ionised. Even with their electrons kept at the defect, the nine fell by 25% on average (17% in HSE06 at those structures), and two by over 75%. Nothing that this method gives for defects in this film has been checked against measurements. Against six measured amorphous oxides with Sn or Mg, HSE06's gaps were on average 31% too narrow, and HISS's and DD-PBE0's 12 and 15% off (root mean squares). What follows is of the same method in oxides of In, Ga and Zn alone. We found no measured barrier or rate that is known to be this defect's, so these values are unchecked. Models of films' anneals and transistors' drift that were built on like calculations have missed their tests against measurements."], "members": [{"member": "cell 1, site 108 (In2Zn2)", "note": "In r²SCAN it would probably ionise first.", "r²SCAN": 2.52, "HSE06": 2.76, "DD-PBE0": 2.81, "HISS": 3.2, "HSE06, relaxed": 2.75}, {"member": "cell 1, site 132 (In3Zn)", "note": "In r²SCAN it would probably ionise first.", "DD-PBE0": 2.04}, {"member": "cell 1, site 63 (WZn2)", "note": "Its own metals are InW. In r²SCAN it would probably ionise first.", "r²SCAN": 0.63, "HSE06": 0.64, "DD-PBE0": 0.65, "HISS": 0.69, "HSE06, relaxed": 0.65}, {"member": "cell 1, site 86 (In3)", "r²SCAN": 1.43, "HSE06": 1.57, "DD-PBE0": 1.59, "HISS": 1.81, "HSE06, relaxed": 1.54}, {"member": "cell 2, site 113 (In4)", "note": "Its defect led to a lower form of the cell.", "r²SCAN": 0.32, "HSE06": 0.11, "DD-PBE0": 0.12, "HISS": 0.0}, {"member": "cell 2, site 117 (In2Zn2)", "r²SCAN": 1.34, "HSE06": 1.49, "DD-PBE0": 1.54, "HISS": 1.97, "HSE06, relaxed": 1.5}, {"member": "cell 2, site 154 (In3)", "note": "Its defect led to a lower form of the cell. In r²SCAN it would probably ionise first.", "DD-PBE0": 1.12}, {"member": "cell 2, site 79 (In3Zn)", "note": "In r²SCAN it would probably ionise first.", "DD-PBE0": 1.25}, {"member": "cell 3, site 118 (In3Zn)", "note": "In r²SCAN it would probably ionise first.", "HSE06": 0.74, "DD-PBE0": 0.79, "HISS": 0.97, "HSE06, relaxed": 0.75}, {"member": "cell 3, site 122 (WZn)", "note": "In r²SCAN it would probably ionise first.", "r²SCAN": 0.89, "HSE06": 0.73, "DD-PBE0": 0.71, "HSE06, relaxed": 0.74}, {"member": "cell 3, site 70 (In2W)", "note": "Its own metals are In2Zn.", "DD-PBE0": 1.21, "HISS": 1.71}, {"member": "cell 3, site 93 (In2Zn)", "HSE06": 1.49, "DD-PBE0": 1.55, "HISS": 2.03, "HSE06, relaxed": 1.49}, {"member": "cell 4, site 107 (In2Zn2)", "note": "In r²SCAN it would probably ionise first.", "HSE06": 1.55, "DD-PBE0": 1.63, "HSE06, relaxed": 1.55}, {"member": "cell 4, site 132 (In3Zn)", "note": "Its defect led to a lower form of the cell. In r²SCAN it would probably ionise first.", "r²SCAN": 1.83, "HSE06": 2.01, "DD-PBE0": 2.03, "HISS": 2.28, "HSE06, relaxed": 1.98}, {"member": "cell 4, site 153 (W2)", "note": "Its own metals are In2WZn. Its defect led to a lower form of the cell. In r²SCAN it would probably ionise first.", "r²SCAN": 0.31, "HSE06": 0.32, "DD-PBE0": 0.33, "HISS": 0.45}, {"member": "cell 4, site 76 (In2Zn2)", "note": "In r²SCAN it would probably ionise first.", "DD-PBE0": 1.71, "HISS": 2.08}, {"member": "cell 5, site 111 (In2W)", "HSE06": 0.88, "DD-PBE0": 0.94, "HISS": 1.25, "HSE06, relaxed": 0.88}, {"member": "cell 5, site 116 (In2Zn2)", "note": "Its defect led to a lower form of the cell.", "HSE06": 0.95, "DD-PBE0": 1.03, "HISS": 1.29}, {"member": "cell 5, site 118 (InZn3)", "note": "In r²SCAN it would probably ionise first.", "r²SCAN": 1.14, "HSE06": 1.47, "DD-PBE0": 1.53, "HISS": 2.04, "HSE06, relaxed": 1.49}, {"member": "cell 5, site 78 (In2W)", "note": "Its defect led to a lower form of the cell. In r²SCAN it would probably ionise first.", "DD-PBE0": 0.39, "HISS": 0.46}, {"member": "cell 6, site 124 (In2W)", "note": "In r²SCAN it would probably ionise first.", "HSE06": 1.0, "DD-PBE0": 1.0, "HSE06, relaxed": 1.0}, {"member": "cell 6, site 151 (In2WZn)", "note": "In r²SCAN it would probably ionise first.", "r²SCAN": 1.48, "HSE06": 1.76, "DD-PBE0": 1.81, "HISS": 2.12}, {"member": "cell 6, site 67 (In2Zn)", "r²SCAN": 0.54, "HSE06": 0.61, "DD-PBE0": 0.64, "HISS": 0.85, "HSE06, relaxed": 0.63}]}]}